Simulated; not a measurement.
{"formula": "KCuZrTeSe2", "space_group": "Cmcm", "property": "electric field gradients and quadrupole couplings", "method": {"name": "r²SCAN+rVV10", "program": "dft", "known_error": "In our tests on 74 crystals, 83 quadrupole couplings of various elements lay typically 10% from the measured ones, and within 25% four times in five, though small ones can be far off."}, "notes": ["The gradients are for atoms at rest. Vzz is the tensor's principal value of largest size. A coupling is the size of eQVzz/h, for the isotope's tabulated quadrupole moment Q (Stone, IAEA, INDC(NDS)-0833, 2021).", "Spin–orbit coupling is left out, which can move the gradients at and beside Te. In our tests it moved some heavy elements' by next to nothing, and Bi's in Bi₂Se₃ by over half.", "The remaining notes are on the crystal's structure and ground state.", "r²SCAN+rVV10 puts Cu's and Ag's filled d levels too high, so such a compound's gap is typically 0.6 to 1.1 eV too narrow, and can close."], "caution": "Some of these results are doubtful; see the notes after them.", "structure": {"cell": {"a": 3.939, "b": 15.165, "c": 10.554}, "sites": [["K", "4c", 0, 0.2296, 0.25], ["Cu", "4c", 0, 0.5266, 0.25], ["Zr", "4a", 0, 0, 0], ["Te", "4c", 0, 0.9162, 0.25], ["Se", "8f", 0, 0.3842, 0.5616]], "relaxed_in": "r²SCAN+rVV10", "starting_structure": "a calculated one from the Open Quantum Materials Database"}, "values": {"sites": {"K": {"Vzz_1e21_V_per_m2": -0.67, "asymmetry": 0.56, "isotope": "39K", "quadrupole_coupling_size_MHz": 0.973, "highest_NQR_line_MHz": 0.511}, "Cu": {"Vzz_1e21_V_per_m2": -0.72, "asymmetry": 0.45, "Vzz_axis": "along b", "isotope": "63Cu", "quadrupole_coupling_size_MHz": 3.82, "highest_NQR_line_MHz": 1.97}, "Zr": {"Vzz_1e21_V_per_m2": 3.48, "asymmetry": 0.12, "isotope": "91Zr", "quadrupole_coupling_size_MHz": 14.8, "highest_NQR_line_MHz": 4.43}, "Te": {"Vzz_1e21_V_per_m2": -1.24, "asymmetry": 0.88}, "Se": {"Vzz_1e21_V_per_m2": 7.71, "asymmetry": 0.53}}}, "ground_state": {"method": "r²SCAN+rVV10", "program": "dft", "energy_above_hull_meV_per_atom": 17, "magnetic_order": "none"}, "notes_on_the_results": {"notes": ["By Löwdin's projections, Cu's d orbitals hold 9.76 electrons, and dxy + dx²−y² − (dxz + dyz)/2 − dz² is 0.00, with z along the axis of Vzz. These counts move charge from anions to cations, so they compare only between sites with like neighbours, and to about 0.03 electron. A positive imbalance makes Vzz more positive, but uneven p orbitals, which aren't counted, often outweigh it.", "Where the asymmetry is near 1, Vzz's sign and axis say little.", "The remaining notes are on the crystal's structure and ground state.", "Spin–orbit coupling takes the ground state's density of states at the Fermi level from 0.00 to 0.04 per eV per atom."]}, "run_times": {"this_property": ["r²SCAN+rVV10 single point with electric field gradients, 2 runs (12 atoms): 18 s (375 k-points) and 26 s (648 k-points) on 16 vCPUs (Intel Xeon).", "r²SCAN+rVV10 single point (12 atoms, 375 k-points): 34 s on 16 vCPUs (Intel Xeon).", "Together these used 21 vCPU-minutes."]}}